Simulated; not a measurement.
{"formula": "Ta3CuAl2C", "space_group": "Fd-3m", "property": "electric field gradients and quadrupole couplings", "method": {"name": "r²SCAN", "program": "dft", "known_error": "In our tests on 74 crystals, 83 quadrupole couplings of various elements lay typically 10% from the measured ones, and within 25% four times in five, though small ones can be far off."}, "notes": ["The gradients are for atoms at rest. Vzz is the tensor's principal value of largest size. A coupling is the size of eQVzz/h, for the isotope's tabulated quadrupole moment Q (Stone, IAEA, INDC(NDS)-0833, 2021).", "Spin–orbit coupling is left out, which can move the gradients at and beside Ta. In our tests it moved some heavy elements' by next to nothing, and Bi's in Bi₂Se₃ by over half."], "caution": "Some of these results are doubtful; see the notes after them.", "structure": {"origin_choice": 2, "cell": {"a": 11.651}, "sites": [["Ta", "48f", 0.4416, 0.125, 0.125], ["Cu", "16c", 0, 0, 0], ["Al", "32e", 0.2082, 0.2082, 0.2082], ["C", "16d", 0.5, 0.5, 0.5]], "relaxed_in": "r²SCAN", "starting_structure": "a guess, made by putting other elements into another crystal's structure, and relaxing or resizing it with learned potentials"}, "values": {"sites": {"Ta": {"Vzz_1e21_V_per_m2": -33.6, "asymmetry": 0.01, "isotope": "181Ta", "quadrupole_coupling_size_MHz": 2575, "highest_NQR_line_MHz": 552}, "Cu": {"Vzz_1e21_V_per_m2": 1.93, "asymmetry": 0.0, "Vzz_axis": "along ⟨111⟩", "isotope": "63Cu", "quadrupole_coupling_size_MHz": 10.3, "highest_NQR_line_MHz": 5.14}, "Al": {"Vzz_1e21_V_per_m2": 0.04, "asymmetry": 0.0, "isotope": "27Al", "quadrupole_coupling_size_MHz": 0.147, "highest_NQR_line_MHz": 0.044}, "C": {"Vzz_1e21_V_per_m2": -0.52, "asymmetry": 0.0}}}, "ground_state": {"method": "r²SCAN", "program": "dft", "energy_above_hull_meV_per_atom": 0, "magnetic_order": "none"}, "notes_on_the_results": {"notes": ["Among the atoms of Cu, Vzz lies along 4 different directions.", "By Löwdin's projections, Cu's d orbitals hold 9.66 electrons, and dxy + dx²−y² − (dxz + dyz)/2 − dz² is +0.01, with z along the axis of Vzz. These counts move charge from anions to cations, so they compare only between sites with like neighbours, and to about 0.03 electron. A positive imbalance makes Vzz more positive, but uneven p orbitals, which aren't counted, often outweigh it.", "At Ta, Al and C, a coarser mesh of k-points may change the gradient by up to a quarter, or by 0.04 × 10²¹ V/m² where it is small."]}, "run_times": {"this_property": ["r²SCAN single point with electric field gradients (28 atoms, 7×7×7 k-mesh): 12 s on 16 vCPUs (AMD EPYC).", "r²SCAN single point with electric field gradients (28 atoms, 5×5×5 k-mesh): 14 s on 4 vCPUs (AMD EPYC).", "r²SCAN single point (28 atoms, 6×6×6 k-mesh): 37 s on 4 vCPUs (AMD EPYC).", "Together these used 6.6 vCPU-minutes."]}}